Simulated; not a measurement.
{"formula": "Ba5SrIn3", "space_group": "P6_3/mcm", "property": "Bader charges", "method": {"name": "r²SCAN, with Bader's analysis of the density", "program": "our DFT code", "known_error": "In our tests on over 100 crystals, our DFT code's and VASP's mean charges of an element differed by 0.01 e in the median, and by about 0.3 e at most, in perchlorates, where our DFT code's match a calculation with all the electrons."}, "notes": ["A Bader charge is not an oxidation state: in a salt it's usually smaller, and in an alloy it also counts how the atoms share the space.", "Our own script averages the atoms' charges, and gives any maximum of the density on a bond between two like atoms of a non-metal or metalloid to those atoms.", "Electrons between the atoms, as in an electride, count as an atom's unless the density has a maximum there."], "structure": {"cell": {"a": 10.371, "c": 8.199}, "sites": [["Ba", "4d", "1/3", "2/3", 0], ["Ba", "6g", 0.3317, 0, 0.25], ["Sr", "2b", 0, 0, 0], ["In", "6g", 0.6697, 0, 0.25]], "relaxed_in": "r²SCAN", "starting_structure": "a calculated one from the Alexandria database"}, "values": {"mean_charges_e": {"Ba": 0.94, "Sr": 1.15, "In": -1.95}, "mean_basin_volumes_Å3": {"Ba": 34.7, "Sr": 27.4, "In": 60.3}}, "ground_state": {"method": "r²SCAN", "program": "our DFT code", "energy_above_hull_meV_per_atom": 39, "magnetic_order": "none"}, "run_times": {"this_property": ["Our DFT code, r²SCAN single point with Bader charges (18 atoms, 150 k-points): 19 s on 16 vCPUs (AMD EPYC)."]}}